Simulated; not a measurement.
{"formula": "K2LiOCl", "space_group": "P4/mmm", "property": "relaxed structure and formation energy", "method": {"name": "r²SCAN", "program": "dft", "known_error": "On oxides and halides in our tests, it missed measured formation enthalpies by 0.07 eV per atom and volumes by 1% on average. Its competing phases and elements may have used any of our builds. Put on one zero, their energies agreed within 0.13 meV per atom in nine of ten, but about one magnetic run in fifty ended in another state."}, "notes": ["A learned potential took the relaxation's first steps, and DFT finished it. No distortion of lower symmetry was looked for, except any that an order of spins or orbitals brings, so the crystal may be unstable against one.", "The hull is built from a list of measured and predicted phases of these elements, in the same method. Most of those were relaxed by a learned potential and then loosely by DFT, which in a few left the potential's cell as it was.", "The formation energy is relative to bcc K, bcc Li, O₂ molecules and Cl₂ molecules.", "Our list of phases has no other structure of this formula, so none was compared.", "The gap in r²SCAN is typically 20 to 30% too narrow, by our tests."], "structure": {"cell": {"a": 5.372, "c": 3.663}, "sites": [["K", "2e", 0, 0.5, 0.5], ["Li", "1a", 0, 0, 0], ["O", "1b", 0, 0, 0.5], ["Cl", "1c", 0.5, 0.5, 0]], "relaxed_in": "r²SCAN", "before_relaxation": {"source": "a calculated one from the Alexandria database", "space_group": "P4/mmm", "cell": {"a": 5.445, "c": 3.73}, "sites": [["K", "2e", 0, 0.5, 0.5], ["Li", "1a", 0, 0, 0], ["O", "1b", 0, 0, 0.5], ["Cl", "1c", 0.5, 0.5, 0]]}}, "values": {"formation_energy_eV_per_atom": -1.767, "energy_above_hull_meV_per_atom": 73, "cohesive_energy_eV_per_atom": 3.25, "band_gap_eV": 2.82, "gap_is_direct": false, "least_direct_gap_eV": 3.09, "density_g_per_cm3": 2.15, "volume_Å3_per_atom": 21.14, "magnetic_order": "none", "dimensions_of_bonding": 3, "is_polar": false, "nearest_neighbours_Å": {"Li–O": 1.83, "K–O": 2.69, "K–Cl": 3.25}, "neighbours": {"K": "2 O at 2.69 Å (180° apart), 4 Li at 3.25 Å and 4 Cl at 3.25 Å [KO₂Cl₄ octahedron, angles 69 to 111°]", "Li": "2 O at 1.83 Å (180° apart)", "O": "2 Li at 1.83 Å (180° apart) and 4 K at 2.69 Å", "Cl": "8 K at 3.25 Å"}, "shortest_distances_of_other_pairs_Å": {"K–K": 3.66, "Li–Li": 3.66}, "lowest_mixture_of_other_formulas": [{"formula": "KCl", "space_group": "Fm-3m", "share_of_atoms": 0.4, "formation_energy_eV_per_atom": -2.238, "structure_is_from": "the Materials Project"}, {"formula": "K2O", "space_group": "Fm-3m", "share_of_atoms": 0.3, "formation_energy_eV_per_atom": -1.167, "structure_is_from": "the Materials Project"}, {"formula": "Li2O", "space_group": "Fm-3m", "share_of_atoms": 0.3, "formation_energy_eV_per_atom": -1.982, "structure_is_from": "the Materials Project"}], "energy_above_that_mixture_meV_per_atom": 73}, "notes_on_the_results": {"notes": ["No moments survive from a start with parallel spins.", "The band gap is indirect, from Z to Γ. The least direct gap lies at Γ."]}, "run_times": {"relaxation_and_ground_state": ["The learned potential PET-MAD, first guess at the structure, which DFT may not use (5 atoms): 13 s on 4 vCPUs (AMD EPYC).", "r²SCAN single point, 2 runs (5 atoms): 8 s (350 k-points) and 22 s (90 k-points, spin-polarised) on 4 vCPUs (Intel Xeon).", "r²SCAN relaxation (5 atoms, 90 k-points, 4 steps): 9 s on 4 vCPUs (Intel Xeon).", "r²SCAN single point with band energies, 2 runs (5 atoms, 90 k-points): 7 s (bands at 12 k-points) and 9 s (bands at 78 k-points) on 4 vCPUs (Intel Xeon).", "Together these used 4.5 vCPU-minutes."]}}